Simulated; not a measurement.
{"material": "amorphous Be₂Ta₂O₇ on 4H-SiC", "family": "amorphous insulators on GaN and silicon carbide", "design": {"channel": "4H-SiC", "host": "Be", "guest": "Ta", "share": 0.5, "nitrogen": 0}, "what": "one cell of amorphous Be₂Ta₂O₇", "formula": "Be20Ta20O70", "method": "Quenched from the melt with the learned potential PET-MAD, which also gave the vibrations, and relaxed with its cell in r²SCAN (our DFT code). The gap with vibrations is from one snapshot, so its difference from the gap at rest is noisy. A gap is at Γ. It passes over one filled level for every 20 anions, and up to as many empty ones that are spread over fewer than ten atoms. The optical permittivity is from r²SCAN in VASP.", "check_against_measurements": {"summary": "Barriers for holes were compared with 18 photoemission values from three groups, mostly of simple oxides on GaN. A change of insulator within one group's values was 0.63 eV off, against 1.03 eV for predicting no change, but among the metal oxides alone it was hardly better than predicting no change. Barriers for electrons failed the same check (1.6 eV off, no better than no change), and oxynitrides, the interface's own dipole and the other properties are unchecked.", "properties": {"barrier for holes": {"bar": "missed, with an error in a change of 0.63 eV, where 0.5 was allowed and predicting no change gives 1.03", "least_change_taken_as_resolved": "0.65 eV"}}, "failed": {"barrier for electrons": "an error in a change of 1.63 eV, against a bar of 0.50 and 1.60 for predicting no change"}}, "known_limit": "Against 12 measured cases on GaN and SiC, ten of this method's conduction edges were within about 0.8 eV, as often high as low. MgO's was about 3 eV too low, and that of an oxide of Al and Ti 1.5 eV too high. So a change in the barrier for electrons between insulators was no better than predicting none.", "caveats": ["By our own rule, a cell is partly crystallised if its cations' strongest Bragg peak is over half a perfect crystal's. Glassy ones have 0.15 to 0.4 of it, and some lie between.", "The hybrid's gaps of these glasses can miss those of real films by about 2 eV either way. Silica's is 9.9 eV against a measured 8.9 (Afanas'ev and Stesmans, 2000), and MgO's barriers on GaN are 2.3 eV for holes and 0.1 for electrons, against a measured 1.2 and 2.8 (Supardan and colleagues, 2019)."], "quench_ps": 14.4, "partly_crystallised": false, "density_g_cm3": 5.785, "optical_permittivity_zz": 3.412, "gap_ev": {"r2scan": 4.136, "hse06": 5.248, "dielectric_dependent_pbe0": 6.431, "dielectric_dependent_pbe0_with_vibrations": 6.528}, "cations": {"Be": {"anions_around": 3.55, "median_bond_angstrom": 1.596}, "Ta": {"anions_around": 5.55, "median_bond_angstrom": 1.966}}, "largest_force_left_ev_angstrom": 0.046, "structure_from_learned_potential": {"lattice_angstrom": [[11.22, 0.0, 0.0], [0.0, 11.22, 0.0], [0.0, 0.0, 11.22]], "sites_fractional": [["Be", 0.7155, 0.2245, 0.1507], ["O", 0.3059, 0.3774, 0.2063], ["O", 0.346, 0.0395, 0.6128], ["Be", 0.6256, 0.6088, 0.2375], ["O", 0.9477, 0.2598, 0.3075], ["O", 0.8682, 0.8548, 0.5874], ["O", 0.6709, 0.5493, 0.1101], ["Ta", 0.3111, 0.341, 0.3759], ["O", 0.0445, 0.1527, 0.5053], ["O", 0.4579, 0.254, 0.3909], ["O", 0.145, 0.3114, 0.3589], ["O", 0.817, 0.6415, 0.4781], ["O", 0.8184, 0.8726, 0.1153], ["O", 0.8986, 0.5565, 0.0931], ["Ta", 0.1899, 0.0545, 0.5141], ["Be", 0.0347, 0.373, 0.2813], ["Ta", 0.7109, 0.0365, 0.3862], ["O", 0.4159, 0.0285, 0.8693], ["Be", 0.3237, 0.5008, 0.1348], ["Ta", 0.6093, 0.4247, 0.0162], ["O", 0.2055, 0.2355, 0.0287], ["Be", 0.0419, 0.2296, 0.3954], ["Be", 0.9496, 0.9403, 0.126], ["O", 0.0085, 0.4886, 0.362], ["Ta", 0.454, 0.8321, 0.2376], ["O", 0.9853, 0.2264, 0.9288], ["O", 0.2087, 0.1072, 0.8567], ["O", 0.0399, 0.6799, 0.5338], ["O", 0.1494, 0.9643, 0.674], ["Ta", 0.3754, 0.5099, 0.8806], ["Ta", 0.1533, 0.7337, 0.1836], ["O", 0.4049, 0.4703, 0.7123], ["O", 0.6188, 0.9915, 0.9835], ["O", 0.6428, 0.4318, 0.6251], ["Be", 0.3964, 0.5368, 0.5821], ["Be", 0.4835, 0.9881, 0.0085], ["O", 0.5022, 0.6814, 0.2242], ["Ta", 0.1545, 0.6194, 0.6636], ["O", 0.4991, 0.2451, 0.6621], ["O", 0.6226, 0.5147, 0.341], ["O", 0.0309, 0.7431, 0.2976], ["Ta", 0.3445, 0.1719, 0.9509], ["Be", 0.9255, 0.1193, 0.5738], ["O", 0.8026, 0.2624, 0.757], ["O", 0.3472, 0.4667, 0.4693], ["Be", 0.4787, 0.3524, 0.7483], ["Be", 0.8947, 0.1794, 0.2147], ["Ta", 0.2959, 0.9503, 0.7738], ["Ta", 0.7894, 0.6865, 0.0737], ["O", 0.629, 0.8326, 0.5748], ["Be", 0.1455, 0.5452, 0.9451], ["O", 0.0581, 0.8633, 0.0871], ["O", 0.4443, 0.6565, 0.9068], ["Ta", 0.7521, 0.4137, 0.7557], ["Ta", 0.0534, 0.7984, 0.916], ["Be", 0.1155, 0.1854, 0.9316], ["O", 0.25, 0.6017, 0.201], ["Ta", 0.7552, 0.9256, 0.9333], ["O", 0.84, 0.2612, 0.0992], ["O", 0.4543, 0.4793, 0.0499], ["O", 0.0055, 0.9465, 0.8634], ["O", 0.6574, 0.7471, 0.9821], ["O", 0.0337, 0.4667, 0.9084], ["O", 0.6095, 0.2831, 0.0935], ["O", 0.4226, 0.101, 0.075], ["O", 0.947, 0.0982, 0.7055], ["O", 0.2811, 0.8367, 0.2204], ["O", 0.2671, 0.0279, 0.3812], ["O", 0.4608, 0.8548, 0.0614], ["O", 0.0634, 0.3835, 0.1399], ["O", 0.5247, 0.6128, 0.5508], ["O", 0.3037, 0.6555, 0.5981], ["Ta", 0.4773, 0.7751, 0.5644], ["O", 0.2239, 0.568, 0.8193], ["O", 0.0606, 0.7154, 0.766], ["Ta", 0.6878, 0.5272, 0.4877], ["Ta", 0.9522, 0.8139, 0.4515], ["O", 0.3973, 0.3126, 0.8737], ["O", 0.8153, 0.4165, 0.4761], ["O", 0.9452, 0.0743, 0.1357], ["O", 0.8196, 0.8988, 0.3531], ["O", 0.8659, 0.5079, 0.6872], ["O", 0.2779, 0.2216, 0.5157], ["O", 0.2248, 0.8488, 0.8803], ["O", 0.7342, 0.7097, 0.2343], ["O", 0.8121, 0.095, 0.4983], ["O", 0.0913, 0.476, 0.6082], ["O", 0.4035, 0.8384, 0.7047], ["Be", 0.9031, 0.1473, 0.0211], ["Be", 0.7462, 0.8585, 0.6472], ["O", 0.0662, 0.9266, 0.4621], ["O", 0.8263, 0.0794, 0.9225], ["O", 0.7305, 0.8919, 0.7775], ["O", 0.5682, 0.0595, 0.4736], ["Be", 0.7395, 0.8494, 0.2426], ["O", 0.2486, 0.4693, 0.0086], ["Be", 0.2008, 0.3565, 0.103], ["Be", 0.0294, 0.9991, 0.741], ["Ta", 0.94, 0.4057, 0.0232], ["Be", 0.516, 0.75, 0.9825], ["O", 0.6096, 0.9148, 0.2694], ["O", 0.1209, 0.666, 0.018], ["O", 0.7385, 0.1414, 0.2593], ["O", 0.8838, 0.7551, 0.9419], ["Be", 0.8868, 0.1624, 0.8143], ["O", 0.5791, 0.4234, 0.8444], ["O", 0.4285, 0.8271, 0.4167], ["Ta", 0.9505, 0.5201, 0.5079], ["Ta", 0.4451, 0.1618, 0.5355], ["O", 0.7781, 0.4329, 0.9346]]}, "structure_after_r2scan": {"lattice_angstrom": [[11.074, -0.006, 0.096], [-0.006, 11.506, 0.011], [0.096, 0.011, 11.083]], "sites_fractional": [["Be", 0.7092, 0.2261, 0.1484], ["O", 0.2991, 0.3821, 0.2063], ["O", 0.3241, 0.0639, 0.6387], ["Be", 0.6404, 0.6146, 0.2586], ["O", 0.9462, 0.256, 0.3014], ["O", 0.8734, 0.8614, 0.5878], ["O", 0.6798, 0.5336, 0.1452], ["Ta", 0.3041, 0.3414, 0.3767], ["O", 0.0372, 0.1515, 0.5023], ["O", 0.444, 0.2414, 0.3698], ["O", 0.1305, 0.3304, 0.3683], ["O", 0.8436, 0.6563, 0.4725], ["O", 0.8209, 0.8716, 0.098], ["O", 0.901, 0.549, 0.0927], ["Ta", 0.1812, 0.0548, 0.5256], ["Be", 0.0296, 0.3709, 0.2703], ["Ta", 0.713, 0.0316, 0.3781], ["O", 0.4192, 0.0156, 0.8763], ["Be", 0.3204, 0.5024, 0.1338], ["Ta", 0.6094, 0.4334, 0.0379], ["O", 0.2146, 0.2332, 0.0346], ["Be", 0.0343, 0.238, 0.3996], ["Be", 0.9525, 0.9406, 0.1179], ["O", 0.0022, 0.5, 0.3173], ["Ta", 0.4618, 0.8232, 0.239], ["O", 0.993, 0.2288, 0.9258], ["O", 0.2104, 0.0998, 0.8712], ["O", 0.0645, 0.6936, 0.5229], ["O", 0.132, 0.9717, 0.6818], ["Ta", 0.3849, 0.509, 0.8788], ["Ta", 0.157, 0.7359, 0.1791], ["O", 0.3977, 0.4474, 0.7108], ["O", 0.6272, 0.9841, 0.9913], ["O", 0.6429, 0.4088, 0.6184], ["Be", 0.4059, 0.5233, 0.5857], ["Be", 0.4892, 0.9751, 0.0117], ["O", 0.511, 0.6767, 0.2314], ["Ta", 0.161, 0.6207, 0.659], ["O", 0.4792, 0.2336, 0.6323], ["O", 0.6456, 0.5432, 0.3764], ["O", 0.0322, 0.7445, 0.295], ["Ta", 0.3536, 0.1587, 0.9606], ["Be", 0.9166, 0.1208, 0.5734], ["O", 0.8298, 0.3044, 0.7595], ["O", 0.357, 0.4596, 0.4689], ["Be", 0.4361, 0.3176, 0.7292], ["Be", 0.8907, 0.1775, 0.2084], ["Ta", 0.2915, 0.9575, 0.7772], ["Ta", 0.7893, 0.6767, 0.0697], ["O", 0.6339, 0.8127, 0.5884], ["Be", 0.1473, 0.5432, 0.9366], ["O", 0.0616, 0.8615, 0.0841], ["O", 0.4337, 0.6594, 0.8923], ["Ta", 0.7258, 0.4279, 0.7654], ["Ta", 0.0504, 0.7917, 0.9125], ["Be", 0.1222, 0.1857, 0.9397], ["O", 0.2509, 0.605, 0.1956], ["Ta", 0.7744, 0.9514, 0.93], ["O", 0.8371, 0.2607, 0.0966], ["O", 0.4504, 0.4946, 0.0558], ["O", 0.9717, 0.9383, 0.8708], ["O", 0.6485, 0.7001, 0.9853], ["O", 0.0317, 0.47, 0.8988], ["O", 0.5988, 0.2881, 0.1035], ["O", 0.4285, 0.0847, 0.085], ["O", 0.9358, 0.1038, 0.7077], ["O", 0.2851, 0.834, 0.2248], ["O", 0.3078, 0.0235, 0.4206], ["O", 0.4677, 0.8416, 0.0592], ["O", 0.0632, 0.3756, 0.1297], ["O", 0.5325, 0.6021, 0.5804], ["O", 0.3174, 0.6477, 0.5968], ["Ta", 0.477, 0.7617, 0.5727], ["O", 0.2267, 0.5642, 0.8113], ["O", 0.0655, 0.7195, 0.7577], ["Ta", 0.7041, 0.5424, 0.5273], ["Ta", 0.9588, 0.8179, 0.4507], ["O", 0.415, 0.2861, 0.8696], ["O", 0.8454, 0.4381, 0.5037], ["O", 0.9405, 0.0728, 0.1223], ["O", 0.8297, 0.9022, 0.3444], ["O", 0.7812, 0.5664, 0.7031], ["O", 0.2614, 0.2198, 0.5041], ["O", 0.2148, 0.8547, 0.881], ["O", 0.7451, 0.7148, 0.2332], ["O", 0.8077, 0.0931, 0.4941], ["O", 0.0888, 0.4879, 0.5949], ["O", 0.3903, 0.8478, 0.6924], ["Be", 0.9004, 0.1574, 0.0141], ["Be", 0.75, 0.8512, 0.655], ["O", 0.0775, 0.9313, 0.4534], ["O", 0.8126, 0.1101, 0.9113], ["O", 0.736, 0.8914, 0.785], ["O", 0.5662, 0.0446, 0.4659], ["Be", 0.7484, 0.8493, 0.234], ["O", 0.2491, 0.465, 0.0015], ["Be", 0.2034, 0.3556, 0.0974], ["Be", 0.0074, 0.9995, 0.7494], ["Ta", 0.9388, 0.4063, 0.0162], ["Be", 0.5136, 0.7358, 0.9788], ["O", 0.616, 0.9094, 0.2648], ["O", 0.1243, 0.666, 0.0101], ["O", 0.7361, 0.1386, 0.2526], ["O", 0.8902, 0.73, 0.9384], ["Be", 0.8906, 0.1899, 0.8089], ["O", 0.5697, 0.4554, 0.8628], ["O", 0.4407, 0.8102, 0.4204], ["Ta", 0.9727, 0.5391, 0.4706], ["Ta", 0.4306, 0.1413, 0.5071], ["O", 0.7684, 0.4324, 0.9482]]}, "run_times": ["r²SCAN and HSE06 on the channel's crystal in our DFT code (8 atoms): 8 s on 16 vCPUs (Intel Xeon).", "melt, quench and vibrations of the glass with PET-MAD, 6 runs (110 atoms): 1,181 to 3,179 s each on 4 vCPUs (AMD EPYC, Intel Xeon).", "r²SCAN relaxation of the glass in our DFT code, 6 runs (110 atoms): 138 to 606 s each on 16 vCPUs (AMD EPYC, Intel Xeon).", "levels of the glass in our DFT code, once with HSE06 and twice with dielectric-dependent PBE0, 6 runs (110 atoms): 315 to 373 s each on 16 vCPUs (AMD EPYC, Intel Xeon).", "melt and quench of the insulator on the channel with PET-MAD, 10 runs (290 atoms): 1,152 to 1,842 s each on 16 vCPUs (AMD EPYC, Intel Xeon).", "r²SCAN relaxation of the stack in our DFT code, 10 runs (386 atoms): 238 to 728 s each on 16 vCPUs (Intel Xeon)."]}